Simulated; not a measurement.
{"formula": "Mn7InN2", "space_group": "P4/mmm", "property": "magnetic moments under pressure", "method": {"name": "r²SCAN, from cells of slightly less and more volume with the shape and atoms relaxed, at 0 K", "program": "dft", "known_error": "In our tests of r²SCAN on three strongly magnetic metals, the net moment's fall with pressure was within 12% of the measured one in two of them, but three times too small in YFe₂, and in 29 crystals whose d ln m/d ln V was 1 or more, another meta-GGA found no magnetic order in half, and typically differed by a factor of two in the rest."}, "notes": ["r²SCAN can give V, Cr or Mn moments that are too large, or that the real metal lacks, and may then make it far too soft. In one test, on ten metals in which a third or more of the atoms were of those elements and had at least 1 μB, three bulk moduli were 24 to 43% below the measured ones, and the rest within 18%.", "The remaining notes are on the crystal's structure and ground state.", "r²SCAN can give a metal moments that are too large, or that the real one lacks, and can choose the wrong order.", "r²SCAN's large moments on Mn made several metals' volumes over 5% too large in our tests."], "structure": {"cell": {"a": 4.037, "c": 7.998}, "sites": [["Mn", "1a", 0, 0, 0], ["Mn", "1b", 0, 0, 0.5], ["Mn", "1c", 0.5, 0.5, 0], ["Mn", "4i", 0, 0.5, 0.2362], ["In", "1d", 0.5, 0.5, 0.5], ["N", "2g", 0, 0, 0.2466]], "relaxed_in": "r²SCAN", "starting_structure": "a calculated one, made by putting other elements into a structure from the Materials Project or the Crystallography Open Database and relaxing it with the learned potential PET-OMat"}, "values": {"log_moment_slope_with_log_volume": 0.75, "hydrostatic_bulk_modulus_GPa": 107}, "ground_state": {"method": "r²SCAN", "program": "dft", "energy_above_hull_meV_per_atom": 1, "magnetic_order": "ferrimagnetic"}, "notes_on_the_results": {"notes": ["With 2% less and more volume (steps of 0.02 in ln V), and the shape and atoms relaxed, in the same magnetic order, the pressure changes by +2.24 and −2.04 GPa, which is a bulk modulus of 107 GPa. Each 1% of volume changes a by 0.33% and c by 0.34%.", "The integral of the spin density's size, which is 2.66 μB per atom, changes by −1.52% when squeezed and by +1.48% when stretched, so d ln m/d ln V is 0.75. The net moment changes by −0.013 and +0.038 μB per formula unit."]}, "run_times": {"this_property": ["r²SCAN relaxation in a fixed cell, 5 runs (10 atoms, 648 k-points, spin-polarised): from 11 s (2 steps) to 32 s (3 steps) on 16 vCPUs (Intel Xeon), summing to 2.0 min."]}}